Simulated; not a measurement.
{"formula": "LuNi2Sn", "space_group": "Fm-3m", "property": "orbital make-up of the electronic states", "method": {"name": "r²SCAN, with Löwdin's projections of the states", "program": "our DFT code", "known_error": "In our tests on 61 crystals, our DFT code and VASP agreed within 0.05 eV on a centre and 1 point on a share nine times in ten, but another choice of orbitals often changes a share by 10 to 60% of itself, and typically moves a centre by 0.1 eV, or by 0.3 for an early metal's d and 0.7 for a metal's p."}, "notes": ["Our DFT code projects the states on free atoms' orbitals, made orthogonal by Löwdin's method, and our own script averages over energy, so counts and shares are approximate.", "A shell's centre is the mean energy of the middle 80% of its filled states, over all its element's atoms, and its marks are the means around their 10% and 90% points. Its count includes its share of the bonds, so a formally empty shell has one too.", "Energies are from the Fermi level, and states are counted down to −12 eV, or −17 for Lu 5d, Sn 5s and Sn 5p. A shell may have gaps between its marks, so its centre is a mean and needn't be a level. Weight in a distant band can pull a mark far out, and the centre too.", "Densities of states are of both spins, and are converged to about 5%, except beside narrow peaks and in dips. Those at the Fermi level are averaged over about 0.1 eV, so beside a steep edge they take in its tail.", "The rest of the states lies in shells that aren't named, such as most elements' outer s, or in no orbital, as between the atoms. Most metals' empty p shells aren't projected on, so their neighbours' counts and shares take in part of that weight.", "The d shell of Lu is wide enough to take in part of the neighbours' states, so its weight in the filled states and at the Fermi level can be too high.", "r²SCAN puts Lu's filled 4f levels too high, so their centre is too shallow.", "These states are calculated without spin–orbit coupling, which would split Lu 4f and Sn 5p.", "The remaining notes are on the crystal's structure and ground state.", "A real form can lie above another if it is made at high pressure or temperature. DFT can also misrank two forms, as r²SCAN puts rutile above anatase, and hcp Co above bcc."], "caution": "The crystal's structure or ground state is in some doubt; see the notes after the results.", "structure": {"cell": {"a": 6.342}, "sites": [["Lu", "4a", 0, 0, 0], ["Ni", "8c", 0.25, 0.25, 0.25], ["Sn", "4b", 0.5, 0.5, 0.5]], "relaxed_in": "r²SCAN", "starting_structure": "a measured one from the Crystallography Open Database"}, "values": {"filled_shells": {"Lu 5d": {"electrons_per_atom": 2.5, "centre_eV": -3.06, "lower_mark_eV": -7.2, "upper_mark_eV": -0.8}, "Lu 4f": {"electrons_per_atom": 14.0, "centre_eV": -4.47, "lower_mark_eV": -4.5, "upper_mark_eV": -4.4}, "Ni 3d": {"electrons_per_atom": 8.9, "centre_eV": -1.81, "lower_mark_eV": -3.0, "upper_mark_eV": -0.8}, "Sn 5s": {"electrons_per_atom": 1.3, "centre_eV": -8.52, "lower_mark_eV": -9.7, "upper_mark_eV": -4.8}, "Sn 5p": {"electrons_per_atom": 3.1, "centre_eV": -3.67, "lower_mark_eV": -5.6, "upper_mark_eV": -1.0}}, "states_at_the_fermi_level_per_eV_per_atom": 0.59, "mean_states_per_eV_per_atom_in_ranges_from_the_fermi_level": {"−1.5 to 0 eV": 1.05, "−0.3 to 0 eV": 0.59, "0 to 0.3 eV": 0.59, "0 to 1.5 eV": 0.34}, "shares_at_the_fermi_level_percent": {"Ni 3d": 58, "Lu 5d": 19, "Sn 5p": 16, "Sn 5s": 1, "the rest": 7}, "states_at_the_fermi_level_per_eV_per_atom_of_its_element": {"Lu 5d": 0.44, "Lu 4f": 0.002, "Ni 3d": 0.68, "Sn 5s": 0.024, "Sn 5p": 0.37}}, "ground_state": {"method": "r²SCAN", "program": "our DFT code", "energy_above_hull_meV_per_atom": 40, "magnetic_order": "none"}, "notes_on_the_results": {"notes": ["Within 1.5 eV of the Fermi level the density of states, per eV and atom and averaged over about 0.1 eV, is highest (3.81) at the lower end of that range. Within 1.5 eV of the Fermi level it is lowest (0.15) at −1.00 eV.", "The remaining notes are on the crystal's structure and ground state.", "The crystal lies 40 meV per atom above another structure of this formula, one from OQMD in space group P6_3/mmc."]}, "run_times": {"this_property": ["Our DFT code, r²SCAN single point with density of states (4 atoms, 10×10×10 k-mesh, 18×18×18 k-mesh for the density of states): 20 s on 4 vCPUs (AMD EPYC)."]}}